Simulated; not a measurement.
{"property": "core-level binding energies and their shifts (XPS)", "surface": "α-cristobalite SiO₂(101) with 4.9 single silanols per nm²", "species": "AlMe (methylaluminium), adsorbed whole. Its Al is bonded to 1 O of the surface.", "structure_from": "r²SCAN+rVV10 in our DFT code relaxed it, after a search with a learned potential. It's the lowest structure found in which the adsorbate stays whole, and its reactions, which may lead lower, weren't searched for. In that functional it lies at -0.89 eV from the clean slab and the free adsorbate.", "series": ["Core levels after adsorption of AlMe on the metals, nitrides and oxides that meet in selective deposition, changing the surface"], "slab": "The slab was cut from the bulk crystal, with two sheets of tetrahedra. Its lowest layers are held at the bulk's places, and their cut bonds are capped with H. Its top was annealed with the learned potential PET-MAD-S 1.6, and r²SCAN+rVV10 then chose among several forms. Here its cell has 64 O, 32 Si, 19 H, Al and C in all, on 1.63 nm², which makes 0.61 of the added species per nm².", "definition": "A binding energy is the energy that takes one electron out of that atom's core shell, with the other electrons relaxed and the nuclei held, as in the main line of an X-ray photoelectron spectrum (XPS). It counts from the clean face's vacuum level, with the substrate's own lines held where they are on the clean face, as spectra are aligned in practice. A measured spectrum counts from the sample's Fermi level, and so lies several eV lower, so it's the distances between the lines here, the substrate's included, that compare with one. A shift is this line less the other, so that a positive one is a higher binding energy. Its initial-state part is the change in the depth of the shell's Kohn–Sham level without a hole, and its final-state part is the rest, which is negative where the hole is better screened. Satellites, multiplets and vibrations are left out.", "method": "Plane-wave PAW DFT in VASP 6.6.1, in r²SCAN, HSE06 and PBEsol, all on that one structure, with a cutoff of 450 eV, real-space projectors, Gaussian smearing of 0.05 eV, the Γ point, and the Coulomb kernel cut off across the vacuum. The PAW files are O, Si_GW, H, Al_GW and C. Each energy is the difference of two self-consistent total energies, with and without the hole (ΔSCF). The hole is spherical and has no spin, and the rest of the core is frozen. The runs have no spin. The electron leaves the slab. Our own classical correction turns the thin slab, with a hole in every cell, into a thick solid with one hole. It treats the hole as a charge in a layered dielectric (after Komsa and Pasquarello, Phys. Rev. Lett. 110, 095505, 2013), whose permittivity is the slab's own answer to a field in r²SCAN. With a hole the bands' fillings are held, with few or no empty bands, so VASP's warnings of too few bands and of their order are expected. The energy is minimised until a step gains under 3 meV, or for at most 16 steps (twice, if those still gain over 30), in PBEsol from the ground state's orbitals, and then in each other functional from the last one's. That aims at the state which grows out of the ground state, though where the hole pulls an empty level down, electrons can drift into it. Charges are Bader's, from critic2, and count the hole's own. They're only a rough guide to a shift, since a hole makes its atom's basin swell, and the border between two atoms of one element moves easily. So a species' gain of Bader electrons overstates what the hole draws from the slab, most of all where its atom is bonded to the surface. A bond here is a distance within about 0.4 Å of the sum of two covalent radii.", "scale": "The calculation gives only differences, so each functional is made to match one measured line of each element, which no shift depends on: Al 2p3/2 at 72.7 eV from the Fermi level in aluminium (as given by Preobrajenski et al., 2021), with HSE06 made to match r²SCAN on AlCl3 gas instead; C 1s at 290.84 eV in CH4 gas (as given by Wang and Chong, 2025); O 1s at 539.9 eV in H2O gas (as given by Ozaki et al., 2016); Si 2p3/2 at 107.1 eV in SiH4 gas (our estimate from the 107.3 eV that Ozaki et al., 2016 give for Si 2p, which we take for the doublet's centre). ", "known_errors": "Our lab check was on OH, water and small molecules on oxides, half of them on TiO₂. r²SCAN missed 14 measured shifts between two lines of one element in one sample by 0.30 eV on average, or 11% of their mean size (HSE06 by 0.31 eV and PBEsol by 0.29 eV), and by 1.1 at most, and had the right sign in 14 of the 14 of 0.2 eV or more. It missed 4 distances between lines of unlike elements by 0.34 eV on average, or 0.16% (HSE06 by 0.26 eV and PBEsol by 0.53 eV), and by 0.5 at most. That met our own marks. It had no case like this one, with such a species on this sort of substrate, so these values' errors may be larger. The scale of Al is set in a metallic crystal, and carries over to other materials less well. On such scales r²SCAN's binding energies of gases were off from measurements by -0.1 to +0.1 eV for Sn, -1.2 to -0.3 eV for Ti, -1.1 to -0.3 eV for Cr, +0.3 to +0.4 eV for Fe and +0.2 to +0.9 eV for Co (at most 0.3%), and no other element was tested. A distance between such a line and another element's has that error too, and shifts between like compounds should be surer. On the molecules by which we chose the PAW files, r²SCAN's shifts differed on average from those of all-electron PySCF, whose whole core relaxes, by 0.15 eV for Al (6%; 6 molecules; 0.09 eV in the final-state part alone), 0.05 eV for C (1%; 10 molecules; 0.03 eV in the final-state part alone), 0.03 eV for O (2%; 8 molecules; 0.05 eV in the final-state part alone) and 0.18 eV for Si (7%; 6 molecules; 0.11 eV in the final-state part alone). In tests on a few insulators and semiconductors, a line moved by 0.03 eV on average and 0.16 at most with the holes twice as far apart, at the same coverage (21 holes, in PBEsol); by 0.03 eV on average and 0.10 at most with a thicker slab (9 holes, in PBEsol); by 0.01 eV on average and 0.08 at most with a finer k-mesh (15 holes, in PBEsol); by 0.03 eV on average and 0.13 at most with a cutoff of 600 eV and exact projectors (9 holes, in r²SCAN). Between our thin slabs of one compound, the distance of the substrate's own lines from each other varies by up to about 0.4 eV (0.7 in SrTiO₃). No shift of a surface species from a free molecule was checked against measurements, and such a one also has the error of the face's vacuum level. The lines are for this coverage, and include the field of the species in the other cells. In three PBEsol tests outside metals, a quarter of the coverage moved a line by 0.14 to 0.37 eV, or 14 to 27% of the species' change to the vacuum level. A line also depends on its structure: bonds 0.02 Å shorter moved one molecule's Hf 4f by 0.22 eV.", "substrate": {"about": "Its own lines are of a hole on one atom near the clean slab's middle, which is only 4 Å under its outermost atoms, moved by their initial-state shifts to the mean of that element's atoms there.", "binding_energy_eV": {"Si 2p3/2": {"r²SCAN": 108.64, "HSE06": 108.69, "PBEsol": 108.4}, "O 1s": {"r²SCAN": 537.97, "HSE06": 537.95, "PBEsol": 537.94}}, "electronic_permittivity_in_the_slab's_middle_in_r²SCAN": 2.2, "change_of_the_vacuum_level_from_the_clean_face's_in_r²SCAN_eV": 0.17}, "lines": [{"line": "Al 2p3/2", "atom": "Al1", "which_is": "Al in AlMe, bonded to C, and to O of the surface", "atoms_like_it_with_itself": 1, "bond_lengths_ang": {"C": [2.0], "surface O": [2.23]}, "height_over_the_clean_face's_outermost_heavy_atom_ang": 1.0, "binding_energy_eV": {"r²SCAN": 78.56, "HSE06": 78.56, "PBEsol": 78.62}, "shifts": [{"from": "free AlMe's Al bonded to C", "eV": {"r²SCAN": -2.25, "HSE06": -2.24, "PBEsol": -2.29}, "initial-state_part_in_r²SCAN_eV": -0.77, "final-state_part_in_r²SCAN_eV": -1.48}], "in_r²SCAN": {"bader_charge_without_and_with_the_hole_e": [1.04, 1.37], "species'_gain_of_bader_electrons_with_the_hole": 0.38, "correction_for_the_hole's_images_already_included_eV": 2.15}}, {"line": "C 1s", "atom": "C2", "which_is": "C in AlMe, bonded to 3 H and Al", "atoms_like_it_with_itself": 1, "bond_lengths_ang": {"H": [1.1, 1.1, 1.1], "Al": [2.0]}, "height_over_the_clean_face's_outermost_heavy_atom_ang": 2.2, "binding_energy_eV": {"r²SCAN": 288.36, "HSE06": 288.37, "PBEsol": 288.47}, "shifts": [{"from": "free AlMe's C bonded to 3 H and Al", "eV": {"r²SCAN": -1.01, "HSE06": -1.0, "PBEsol": -1.01}, "initial-state_part_in_r²SCAN_eV": -0.23, "final-state_part_in_r²SCAN_eV": -0.78}], "in_r²SCAN": {"bader_charge_without_and_with_the_hole_e": [-0.68, -1.35], "species'_gain_of_bader_electrons_with_the_hole": 0.16, "correction_for_the_hole's_images_already_included_eV": 2.24}}, {"line": "O 1s", "atom": "O3", "which_is": "surface O bonded to H and Si, and to Al of the species", "atoms_like_it_with_itself": 1, "bond_lengths_ang": {"H": [0.97], "Si": [1.66], "species Al": [2.23]}, "height_over_the_clean_face's_outermost_heavy_atom_ang": 0.0, "binding_energy_eV": {"r²SCAN": 539.05, "HSE06": 539.01, "PBEsol": 538.99}, "shifts": [{"from": "the substrate's own line", "eV": {"r²SCAN": 1.08, "HSE06": 1.06, "PBEsol": 1.05}, "initial-state_part_in_r²SCAN_eV": 0.92, "final-state_part_in_r²SCAN_eV": 0.16}], "in_r²SCAN": {"bader_charge_without_and_with_the_hole_e": [-1.5, -0.97], "correction_for_the_hole's_images_already_included_eV": 2.07}}], "agreement_of_the_functionals": {"shifts_whose_sign_they_agree_on": 3, "shifts_whose_sign_they_disagree_on": 0, "their_mean_span": "0.03 eV, or 2% of the shifts' mean size"}, "clean_face's_top_atoms'_binding_energies_in_r²SCAN_eV": ["O bonded to H and Si, 0.3 Å deep: 538.52", "O bonded to 2 Si, 1.3 Å deep: 538.13", "O bonded to 2 Si, 1.9 Å deep: 538.04", "O bonded to 2 Si, 2.9 Å deep: 537.98"], "structure": {"about": "In Å, with z along the outward normal. The atoms with lines are numbered, and the rest of the species and the slab's nearest atoms follow.", "cell_ang": [[12.857, 0.0, 0.0], [-2.052, 12.692, 0.0], [0.0, 0.0, 22.0]], "atoms": ["Al1 0.00 0.00 0.00", "C2 1.57 -0.07 1.23", "O3 1.01 1.76 -0.92", "H 1.58 -0.99 1.83", "H 1.53 0.75 1.96", "H 2.55 -0.02 0.74", "H 1.81 1.90 -0.39", "Si 1.02 2.52 -2.39", "O 1.10 -1.57 -1.24", "H 2.02 -1.59 -0.91", "H -2.05 1.00 -0.71", "O 2.24 3.58 -2.31", "O 1.21 1.41 -3.54", "O -0.38 3.26 -2.66", "O 4.30 -1.42 -0.97", "O 3.35 0.19 -2.71", "O -2.71 1.50 -1.28", "H 4.73 -2.26 -0.77", "Si 2.21 0.17 -3.85"]}, "run_times": ["the ground state of a slab in VASP, in PBEsol and then r²SCAN and then HSE06, with its answer to a field (117 atoms): 871 s on 16 vCPUs (Intel Xeon).", "a core hole of a slab in VASP, in PBEsol and then r²SCAN and then HSE06, 3 runs (117 atoms): 567 to 970 s each on 16 vCPUs (AMD EPYC)."]}